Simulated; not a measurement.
{"formula": "Zr2GaSi", "space_group": "P2_1/m", "property": "plasma frequency and Fermi velocity", "method": {"name": "r²SCAN", "program": "The DFT code and BoltzTraP2 26.3.1", "known_error": "In our tests on 28 metals, its plasma frequencies missed the measured ones by 13% in the median and were mostly too high, most of all in the magnets Fe and FeSn, at 1.7 and 2.6 times the measured."}, "notes": ["BoltzTraP2 interpolated the bands from 1036 irreducible k-points. The sums over the Fermi surface are at 300 K, without spin–orbit coupling. The plasma frequency is Drude's, unscreened. All electrons are taken to have one mean free path λ, which isn't calculated. Correlations that make electrons heavier are left out."], "values": {"plasma_frequency_eV": 3.69, "rms_fermi_velocity_1e5_m_per_s": 4.98, "resistivity_times_mean_free_path_1e-16_ohm_m2": 18.4, "lowest_plasma_frequency_eV": 2.63, "highest_plasma_frequency_eV": 4.95, "resistivity_times_mean_free_path_along_best_axis_1e-16_ohm_m2": 10.3, "resistivity_times_mean_free_path_along_worst_axis_1e-16_ohm_m2": 35.4}, "structure": {"cell": {"a": 5.399, "b": 3.798, "c": 7.659, "beta": 110.11}, "sites": [["Zr", "2e", 0.2047, 0.25, 0.424], ["Zr", "2e", 0.7231, 0.25, 0.9322], ["Ga", "2e", 0.6232, 0.25, 0.2907], ["Si", "2e", 0.1335, 0.25, 0.7909]], "relaxed_in": "r²SCAN", "starting_structure": "a calculated one from the Alexandria database"}, "ground_state": {"method": "r²SCAN", "program": "dft", "energy_above_hull_meV_per_atom": 0, "magnetic_order": "none"}, "notes_on_the_results": {"notes": ["The plasma frequency is 4.95 eV along b, 3.06 at 5° from a and 2.63 at 5° from the normal to the ab plane, with a root mean square of 3.69. On their own k-mesh, these sums have 0.39 states per eV and atom at the Fermi level.", "The resistivity times λ is 10.3 × 10⁻¹⁶ Ω m² along b, 26.3 at 2° from a and 35.4 at 2° from the normal to the ab plane, with a harmonic mean of 18.4."]}, "run_times": {"this_property": ["r²SCAN single point with band energies, 5 runs (8 atoms, 288 k-points): from 9 s (bands at 158 k-points) to 16 s (bands at 1,036 k-points) on 16 vCPUs (AMD EPYC), summing to 58 s.", "BoltzTraP2, band interpolation and Boltzmann transport, 3 runs (8 atoms, 5 bands): from 4 s (158 irreducible k-points) to 7 s (1,036 irreducible k-points) on 4 vCPUs (AMD EPYC), summing to 15 s.", "Together these used 16 vCPU-minutes."]}}